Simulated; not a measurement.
{"formula": "Mg6RhAu3", "space_group": "P2_1/m", "property": "Mössbauer parameters", "of": {"nucleus": "197Au"}, "method": {"name": "r²SCAN", "program": "dft", "known_error": "Those of linear gold(I) were 11 to 38% too small, and those of square-planar gold(III) up to 1.9 mm/s off, most of all where the measured one is near zero."}, "notes": ["Spin–orbit coupling is left out, which can move the gradients at and beside Au. In our tests it moved some heavy elements' by next to nothing, and Bi's in Bi₂Se₃ by over half.", "The line was fitted to shifts from −1.47 to +2.45 mm/s, so one outside that range may be further off."], "values": {"sites": {"Au1": {"isomer_shift_mm_per_s": null, "quadrupole_splitting_mm_per_s": -1.28, "Vzz_1e21_V_per_m2": -11.9, "asymmetry": 0.32, "Vzz_axis": "at 55° to its shortest bond (to Mg)"}, "Au2": {"isomer_shift_mm_per_s": null, "quadrupole_splitting_mm_per_s": 1.1, "Vzz_1e21_V_per_m2": 10.3, "asymmetry": 0.19, "Vzz_axis": "along c"}, "Au3": {"isomer_shift_mm_per_s": null, "quadrupole_splitting_mm_per_s": -0.74, "Vzz_1e21_V_per_m2": -6.95, "asymmetry": 0.09, "Vzz_axis": "at 60° to its shortest bond (to Mg)"}}}, "structure": {"cell": {"a": 7.876, "b": 4.648, "c": 10.055, "beta": 108.31}, "sites": [["Mg", "2e", 0.0297, 0.25, 0.4104], ["Mg", "2e", 0.2666, 0.25, 0.0005], ["Mg", "2e", 0.3518, 0.25, 0.3065], ["Mg", "2e", 0.4207, 0.25, 0.614], ["Mg", "2e", 0.6462, 0.25, 0.1803], ["Mg", "2e", 0.8514, 0.25, 0.8265], ["Rh", "2e", 0.5467, 0.25, 0.8924], ["Au", "2e", 0.141, 0.25, 0.7143], ["Au", "2e", 0.7353, 0.25, 0.5302], ["Au", "2e", 0.9596, 0.25, 0.1143]], "relaxed_in": "r²SCAN", "starting_structure": "a calculated one from the Alexandria database"}, "ground_state": {"method": "r²SCAN", "program": "dft", "energy_above_hull_meV_per_atom": 37, "magnetic_order": "none"}, "notes_on_the_results": {"notes": ["The parameters are for atoms at rest. Velocities are for the γ ray of 77.3 keV. The splitting has the sign of eQVzz, for the ground level's tabulated quadrupole moment Q of +547 mb (Stone, IAEA, INDC(NDS)-0833, 2021). A site's number counts its element's sites in the structure's order.", "At Au1 the isomer shift comes out as +4.26 mm/s.", "At Au2 the isomer shift comes out as +5.18 mm/s.", "At Au3 the isomer shift comes out as +4.81 mm/s.", "By Löwdin's projections in the DFT code, Au1's d orbitals hold 9.83 electrons, and dxy + dx²−y² − (dxz + dyz)/2 − dz² is +0.01, with z along the axis of Vzz; Au2's d orbitals hold 9.82 electrons, and dxy + dx²−y² − (dxz + dyz)/2 − dz² is −0.01, with z along the axis of Vzz; Au3's d orbitals hold 9.83 electrons, and dxy + dx²−y² − (dxz + dyz)/2 − dz² is +0.01, with z along the axis of Vzz. These counts move charge from anions to cations, so they compare only between sites with like neighbours, and to about 0.03 electron. A positive imbalance makes Vzz more positive, but uneven p orbitals, which aren't counted, often outweigh it.", "The isomer shift is against a source in Pt, from the density at the nucleus by a straight line that is fitted to the measured shifts of 12 sites. It misses those by nearly a fifth of their range, so the shift isn't given as a value."]}, "run_times": {"this_property": ["r²SCAN single point with electric field gradients (20 atoms, 560 k-points): 94 s on 16 vCPUs (Intel Xeon).", "r²SCAN single point with electric field gradients on a coarser k-mesh as a check (20 atoms, 270 k-points): 5.5 min on 4 vCPUs (Intel Xeon).", "r²SCAN single point (20 atoms, 270 k-points): 28 s on 16 vCPUs (AMD EPYC).", "Together these used 55 vCPU-minutes."]}}